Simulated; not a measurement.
{"material": "amorphous SiO₂/largely crystalline HfO₂ with an oxide layer of 50% Lu and 50% V", "family": "dipole layers between amorphous silica and largely crystalline hafnia", "design": {"dopant": "V", "codopant": "Lu", "share": 50}, "added_cations_1e14_per_cm2": {"Lu": 3.63, "V": 3.63}, "method": "Learned potentials made this structure. NEP89 quenched the two films, and PET-MAD relaxed them, and then, with every mass set to 25 u, melted the middle of the stack at 5000 K, held it at 3200 K for 4.5 ps, cooled it to 1400 K in 9 ps and then to 100 K, and relaxed it. r²SCAN at 500 eV (PAW, Γ point, dipole correction) then relaxed it for up to 12 steps, towards 0.12 eV/Å. Atoms tagged 0 stayed where the potentials put them, and those tagged 2 moved as one body. The undoped stacks' and crystalline oxides' values were calculated beforehand in the DFT code, with the same PAW files. A threshold shift is the vacuum step of a blank, which is the same stack with a layer of HfO₂, less this stack's.", "check_against_measurements": "This method missed its check: for six elements, differences between mean shifts were 0.32 V off, where 0.25 was allowed and predicting no change gives 0.44. That supports a large change's direction, and not its size. The other quantities are unchecked. No measured shift was compared for Lu. No measured shift was compared for V.", "limits": "There is no silicon channel, gate metal or fixed charge, and the layer was put at the interface by hand. The potentials have no explicit long-range electrostatics. PET-MAD's energies favour large dipoles more than r²SCAN's do, so it probably exaggerates differences between layers. The slab's free faces can set its gap. The melt's height is fixed by an assumed volume for each oxide, which the added thickness mostly repeats.", "note": "This is one small glass. Its step scatters from glass to glass by 0.6 to 1.2 V, depending on the layer, so only the mean of many is a prediction. A state's shares are as the DFT code divides it among the atoms, and another division would give other shares.", "zero_of_the_shifts": "The blank only adds HfO₂ to HfO₂, which should shift nothing, yet its vacuum step lies 0.26 ± 0.05 V from that of the stack with no layer, for an unknown cause. So the zero of these shifts is unsure by about that much, and those from the blank were mostly more negative than the measured ones. This layer's mean shift is negative from the blank and positive from the stack with no layer, so the calculation doesn't show which way it moves a threshold.", "threshold_shift_of_all_cells_V": {"mean": -0.132, "standard_error": 0.076, "cells": 128, "mean_from_the_stack_with_no_layer": 0.132}, "r2SCAN": {"vacuum_step_hafnia_less_silica_eV": -2.179, "slab_gap_eV": 0.988, "highest_filled_state_shares": {"O": 0.93, "Si": 0.03, "Hf": 0.0, "Lu": 0.03, "V": 0.0}, "lowest_empty_state_shares": {"O": 0.25, "Si": 0.0, "Hf": 0.03, "Lu": 0.0, "V": 0.71}, "threshold_shift_V": 0.388, "largest_force_left_eV_per_angstrom": 0.175, "dopants": {"Lu": {"effective_coordination_number": 4.94, "oxygen_bond_angstrom": 2.171, "share_of_its_oxygens_on_Si": 0.39, "share_of_its_oxygens_on_Hf": 0.33}, "V": {"effective_coordination_number": 4.01, "oxygen_bond_angstrom": 1.729, "share_of_its_oxygens_on_Si": 0.0, "share_of_its_oxygens_on_Hf": 0.62}}, "Si_O_Si_bridges": 44, "oxygens_on_one_Si": 8, "O_O_bonds": 0}, "structure_from_the_learned_potentials": {"cell_angstrom": [10.5, 10.5, 30.0], "elements": "O O Si O Si O Si O O O O Si O Si O O Si O O O O O O Si O O O O Si O O O Si Si Si O O Si O O Si O Si O O Si Si O O Si O Si Si O Si Si O O O O O O O O O O O Si O O Si Si Hf O O Hf O Hf Hf O O O O O O Hf O Hf O O O O O Hf Hf O Hf Hf O O Hf Hf O O Hf Hf Hf O O Hf O Hf O O O O O O Hf Hf O O O Hf O Hf O O O O O O O O O O O O Hf O O O Hf Hf O O Lu V O O V O O O O Lu O O O O V V Lu O O Lu O O", "tags": "111000110001001010101111110011110111101001001100010100001011100110110101222222112212222211212222122111211211212111222212121211211121111121121121111111111111111111111111", "positions_angstrom": [[7.126, 2.627, 10.538], [3.088, 7.833, 11.341], [0.481, 6.083, 11.044], [10.055, 2.446, 9.212], [4.059, 4.326, 6.262], [10.076, 6.903, 8.054], [3.21, 6.265, 11.519], [5.519, 1.648, 12.389], [9.13, 8.247, 6.176], [6.52, 6.773, 8.017], [8.006, 0.011, 6.108], [4.303, 8.753, 10.821], [5.602, 4.932, 6.196], [1.937, 6.441, 5.954], [1.025, 7.235, 10.002], [5.473, 0.71, 6.845], [6.039, 5.448, 12.334], [7.048, 4.171, 8.249], [6.941, 6.608, 13.042], [9.766, 10.467, 7.96], [9.278, 0.209, 10.359], [5.484, 7.929, 10.053], [3.565, 9.633, 9.674], [3.695, 0.724, 9.568], [4.851, 3.521, 9.687], [9.798, 6.522, 11.966], [3.003, 5.303, 5.416], [2.064, 6.485, 7.58], [8.347, 9.561, 11.07], [7.492, 8.733, 17.698], [2.075, 3.456, 9.49], [4.531, 6.1, 12.466], [3.913, 1.186, 6.689], [2.255, 0.175, 14.588], [6.442, 3.889, 9.767], [5.264, 1.005, 9.754], [3.511, 5.621, 10.083], [9.46, 9.825, 6.47], [6.552, 5.157, 10.81], [7.665, 1.368, 8.302], [1.809, 9.397, 6.212], [8.057, 8.232, 10.095], [6.841, 5.403, 7.194], [6.835, 9.361, 8.221], [7.009, 10.452, 11.23], [0.599, 3.286, 10.144], [6.793, 7.977, 9.076], [0.389, 10.054, 5.687], [3.007, 0.001, 5.979], [6.242, 1.315, 10.995], [3.948, 2.685, 5.97], [3.455, 4.244, 9.285], [1.074, 7.456, 8.415], [0.328, 6.162, 5.65], [9.141, 1.09, 8.977], [9.542, 6.713, 6.528], [3.335, 3.297, 19.397], [3.537, 4.511, 7.743], [3.39, 3.058, 12.812], [5.897, 4.087, 13.186], [10.485, 4.764, 10.238], [3.166, 1.264, 8.134], [1.465, 8.93, 7.775], [0.907, 2.683, 11.641], [4.833, 9.358, 12.209], [2.218, 7.992, 5.45], [2.081, 0.803, 13.135], [4.928, 2.786, 13.37], [8.254, 5.712, 6.414], [2.915, 1.369, 10.79], [6.946, 0.243, 7.351], [2.318, 2.022, 12.121], [9.718, 8.861, 24.146], [2.714, 2.364, 22.577], [7.963, 4.768, 24.573], [7.966, 0.953, 23.058], [9.712, 2.366, 22.574], [4.465, 0.953, 23.061], [4.908, 2.109, 19.491], [1.057, 6.214, 21.002], [2.714, 7.611, 22.561], [0.966, 10.005, 24.578], [1.59, 5.36, 18.813], [7.969, 10.01, 24.579], [9.716, 5.084, 22.758], [6.216, 8.862, 24.15], [6.214, 10.338, 22.769], [0.967, 6.199, 23.041], [6.753, 9.622, 15.162], [8.117, 5.899, 20.943], [4.462, 10.009, 24.584], [1.79, 9.428, 17.373], [9.721, 7.612, 22.558], [2.716, 3.617, 24.159], [6.215, 3.62, 24.154], [7.963, 2.324, 24.53], [2.548, 4.748, 20.58], [9.714, 3.618, 24.156], [9.717, 10.338, 22.762], [0.662, 2.062, 18.378], [6.268, 5.61, 20.233], [7.485, 3.502, 18.19], [4.467, 2.322, 24.534], [3.649, 0.997, 18.058], [5.834, 9.166, 20.746], [0.966, 0.952, 23.056], [10.277, 2.315, 20.095], [9.637, 7.67, 19.614], [0.966, 7.563, 24.517], [9.932, 5.713, 19.912], [0.966, 4.762, 24.574], [2.183, 2.197, 17.261], [6.185, 7.549, 19.62], [1.323, 8.807, 19.693], [6.216, 5.085, 22.753], [7.968, 7.569, 24.512], [6.211, 2.364, 22.574], [2.717, 5.082, 22.76], [10.161, 9.226, 20.786], [7.966, 6.202, 23.039], [9.633, 8.915, 16.11], [4.467, 4.766, 24.575], [8.262, 1.69, 19.447], [2.715, 8.86, 24.149], [5.933, 2.314, 17.697], [3.038, 8.448, 15.968], [0.961, 2.319, 24.531], [4.622, 0.738, 20.898], [1.703, 9.157, 14.622], [7.906, 0.626, 17.0], [6.218, 7.615, 22.56], [8.351, 4.084, 16.454], [8.077, 9.82, 20.712], [4.265, 8.788, 17.644], [4.999, 2.291, 14.892], [0.84, 3.727, 20.826], [4.469, 7.568, 24.512], [4.009, 8.739, 20.443], [3.061, 9.661, 19.01], [2.716, 10.336, 22.765], [6.212, 10.443, 19.104], [3.785, 10.308, 15.195], [4.466, 6.201, 23.04], [0.166, 8.302, 17.853], [4.362, 5.696, 20.924], [8.687, 9.085, 12.564], [5.721, 8.305, 13.693], [2.455, 5.542, 17.349], [9.18, 3.954, 19.268], [1.782, 5.701, 12.001], [8.882, 5.722, 16.261], [9.898, 5.865, 14.979], [9.659, 9.971, 18.75], [9.794, 6.281, 17.686], [6.766, 5.388, 18.257], [8.95, 7.279, 13.55], [0.572, 0.625, 20.908], [4.677, 7.498, 15.335], [1.707, 6.954, 16.625], [2.372, 4.048, 16.507], [8.044, 9.55, 16.343], [7.97, 0.056, 19.018], [5.435, 0.819, 16.217], [6.25, 3.556, 19.956], [7.61, 6.813, 15.832], [5.858, 7.214, 17.34], [4.03, 5.911, 17.685], [1.675, 1.267, 15.649]]}, "structure_after_r2SCAN": {"cell_angstrom": [10.5, 10.5, 30.0], "elements": "O O Si O Si O Si O O O O Si O Si O O Si O O O O O O Si O O O O Si O O O Si Si Si O O Si O O Si O Si O O Si Si O O Si O Si Si O Si Si O O O O O O O O O O O Si O O Si Si Hf O O Hf O Hf Hf O O O O O O Hf O Hf O O O O O Hf Hf O Hf Hf O O Hf Hf O O Hf Hf Hf O O Hf O Hf O O O O O O Hf Hf O O O Hf O Hf O O O O O O O O O O O O Hf O O O Hf Hf O O Lu V O O V O O O O Lu O O O O V V Lu O O Lu O O", "tags": "111000110001001010101111110011110111101001001100010100001011100110110101222222112212222211212222122111211211212111222212121211211121111121121121111111111111111111111111", "positions_angstrom": [[7.097, 2.645, 10.526], [3.141, 7.862, 11.481], [0.436, 6.142, 11.08], [10.055, 2.446, 9.212], [4.059, 4.326, 6.262], [10.076, 6.903, 8.054], [3.162, 6.276, 11.46], [5.544, 1.59, 12.389], [9.13, 8.247, 6.176], [6.52, 6.773, 8.017], [8.006, 0.011, 6.108], [4.398, 8.751, 10.904], [5.602, 4.932, 6.196], [1.937, 6.441, 5.954], [1.017, 7.267, 10.02], [5.473, 0.71, 6.845], [6.064, 5.435, 12.276], [7.048, 4.171, 8.249], [6.811, 6.651, 13.045], [9.766, 10.467, 7.96], [9.254, 0.242, 10.364], [5.507, 7.884, 10.082], [3.667, 9.612, 9.735], [3.597, 0.707, 9.594], [4.832, 3.671, 9.773], [9.866, 6.63, 12.121], [3.003, 5.303, 5.416], [2.064, 6.485, 7.58], [8.283, 9.59, 11.003], [6.244, 8.63, 17.684], [2.05, 3.525, 9.549], [4.482, 5.98, 12.404], [3.913, 1.186, 6.689], [1.368, 0.268, 14.609], [6.443, 3.923, 9.762], [5.106, 1.193, 9.783], [3.436, 5.754, 9.984], [9.46, 9.825, 6.47], [6.646, 5.2, 10.782], [7.665, 1.368, 8.302], [1.809, 9.397, 6.212], [8.08, 8.222, 10.069], [6.841, 5.403, 7.194], [6.835, 9.361, 8.221], [6.897, 10.418, 10.96], [0.534, 3.361, 10.135], [6.793, 7.977, 9.076], [0.389, 10.054, 5.687], [3.007, 0.001, 5.979], [6.199, 1.335, 10.941], [3.948, 2.685, 5.97], [3.428, 4.313, 9.289], [1.074, 7.456, 8.415], [0.328, 6.162, 5.65], [9.141, 1.09, 8.977], [9.542, 6.713, 6.528], [1.953, 3.203, 19.309], [3.537, 4.511, 7.743], [3.352, 3.044, 12.539], [5.882, 4.051, 13.088], [10.401, 4.839, 10.26], [3.166, 1.264, 8.134], [1.465, 8.93, 7.775], [0.781, 2.762, 11.632], [4.955, 9.25, 12.324], [2.218, 7.992, 5.45], [1.8, 1.009, 13.266], [4.843, 2.793, 13.198], [8.254, 5.712, 6.414], [2.637, 1.187, 10.786], [6.946, 0.243, 7.351], [2.154, 2.026, 12.069], [8.312, 8.709, 24.144], [1.308, 2.212, 22.575], [6.557, 4.616, 24.571], [6.561, 0.801, 23.056], [8.306, 2.214, 22.572], [3.059, 0.801, 23.059], [3.498, 1.937, 19.462], [-0.403, 6.033, 20.993], [1.308, 7.459, 22.559], [-0.44, 9.853, 24.576], [0.358, 5.459, 18.748], [6.563, 9.858, 24.577], [8.31, 4.932, 22.756], [4.811, 8.71, 24.148], [4.809, 10.186, 22.767], [-0.438, 6.047, 23.039], [5.738, 9.467, 15.106], [6.704, 5.741, 20.951], [3.057, 9.857, 24.582], [0.454, 9.135, 17.311], [8.315, 7.46, 22.556], [1.31, 3.465, 24.157], [4.809, 3.468, 24.152], [6.558, 2.172, 24.528], [1.148, 4.667, 20.498], [8.308, 3.466, 24.154], [8.311, 10.186, 22.76], [-0.807, 1.93, 18.289], [4.863, 5.45, 20.223], [6.093, 3.35, 18.166], [3.061, 2.17, 24.532], [2.084, 0.797, 18.33], [4.443, 9.03, 20.754], [-0.44, 0.8, 23.054], [8.887, 2.161, 20.038], [8.205, 7.532, 19.644], [-0.44, 7.411, 24.515], [8.477, 5.582, 19.897], [-0.44, 4.61, 24.572], [0.835, 2.072, 17.35], [4.809, 7.407, 19.635], [-0.078, 8.629, 19.696], [4.81, 4.933, 22.751], [6.563, 7.417, 24.51], [4.805, 2.212, 22.572], [1.312, 4.93, 22.758], [8.773, 9.064, 20.794], [6.561, 6.05, 23.037], [8.454, 8.691, 16.035], [3.061, 4.614, 24.573], [6.86, 1.513, 19.374], [1.31, 8.708, 24.147], [4.526, 2.118, 17.664], [1.895, 8.371, 15.896], [-0.444, 2.167, 24.529], [3.341, 0.618, 20.926], [0.764, 9.263, 14.448], [6.706, 0.522, 16.946], [4.812, 7.463, 22.558], [7.044, 3.951, 16.48], [6.701, 9.692, 20.706], [2.914, 8.528, 17.695], [4.665, 2.37, 14.728], [-0.487, 3.537, 20.724], [3.064, 7.416, 24.51], [2.623, 8.626, 20.511], [1.672, 9.412, 18.979], [1.31, 10.184, 22.763], [4.856, 10.257, 19.052], [2.738, 10.353, 15.476], [3.06, 6.049, 23.038], [-1.176, 8.124, 17.891], [2.964, 5.557, 20.919], [8.612, 9.218, 12.511], [5.043, 7.802, 13.799], [1.243, 5.424, 17.249], [7.759, 3.795, 19.286], [1.763, 5.697, 11.978], [7.543, 5.589, 16.228], [8.61, 5.724, 15.001], [8.305, 9.794, 18.716], [8.466, 6.147, 17.679], [5.46, 5.254, 18.278], [8.827, 7.49, 13.565], [-0.85, 0.471, 20.89], [3.548, 7.456, 15.305], [0.613, 6.737, 16.305], [1.074, 3.883, 16.532], [6.903, 9.421, 16.342], [6.596, -0.138, 19.015], [4.583, 0.816, 15.954], [4.842, 3.407, 19.913], [6.222, 6.653, 15.846], [4.581, 7.08, 17.361], [2.833, 5.7, 17.61], [0.538, 1.227, 15.621]]}, "run_times": ["melt and quench of 2 cells with the learned potential PET-MAD, 64 runs (168 atoms): 2,407 to 5,410 s each on 4 vCPUs (AMD EPYC, Intel Xeon).", "r²SCAN relaxation, 128 runs (168 atoms): 108 to 1,601 s each on 16 vCPUs (AMD EPYC, Intel Xeon).", "HSE06 single point, 4 runs (168 atoms): 664 to 1,218 s each on 16 vCPUs (AMD EPYC, Intel Xeon)."]}